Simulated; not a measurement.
{"formula": "Cr2RhC", "space_group": "R-3m", "property": "magnetic ordering temperature, exchange couplings and magnons", "method": {"name": "r²SCAN linear response, with a classical Monte Carlo", "program": "The DFT code and UppASD 6.0.2"}, "notes": ["The spins are turned slightly, with all the electrons free to relax, and the energy is mapped on E = −Σ J e·e over pairs of unit vectors, so a positive J favours parallel spins.", "The model leaves out anisotropy, which can hold a collinear order against a small gain.", "The Curie–Weiss temperature is much rougher than an ordering temperature, and can have the wrong sign where couplings compete.", "A coupling's neighbours are the number of such pairs that an atom of its first site has, on average.", "The remaining notes are on the crystal's structure and ground state.", "r²SCAN puts the magnetic metals Cr, Fe and Co too low in energy beside many of their compounds, so one that has been made can seem unstable, most of all where that element is among its competing phases.", "r²SCAN can give a metal moments that are too large, or that the real one lacks, and can choose the wrong order."], "caution": "Some of these results are doubtful; see the notes after them.", "values": {"neel_temperature_K": null, "mean_field_temperature_K": null, "curie_weiss_temperature_K": -639, "model_keeps_the_order": false, "magnon_bandwidth_meV": null, "mean_spins_with_what_they_induce_μB": {"Cr": 1.86}, "chief_couplings": [{"pair": "Cr–Cr", "distance_Å": 2.8, "neighbours": 4, "spins": "opposed", "J_meV": -15.5}, {"pair": "Cr–Cr", "distance_Å": 2.8, "neighbours": 2, "spins": "parallel", "J_meV": 7.1}, {"pair": "Cr–Cr", "distance_Å": 2.83, "neighbours": 2, "spins": "parallel", "J_meV": -10.1}, {"pair": "Cr–Cr", "distance_Å": 2.83, "neighbours": 1, "spins": "opposed", "J_meV": 7.2}, {"pair": "Cr–Cr", "distance_Å": 3.98, "neighbours": 1, "spins": "opposed", "J_meV": -12.5}, {"pair": "Cr–Cr", "distance_Å": 3.98, "neighbours": 2, "spins": "opposed", "J_meV": -8.1}, {"pair": "Cr–Cr", "distance_Å": 4.56, "neighbours": 2, "spins": "opposed", "J_meV": -6.5}, {"pair": "Cr–Cr", "distance_Å": 4.56, "neighbours": 1, "spins": "parallel", "J_meV": -4.6}, {"pair": "Cr–Cr", "distance_Å": 4.84, "neighbours": 4, "spins": "opposed", "J_meV": -6.2}, {"pair": "Cr–Cr", "distance_Å": 4.84, "neighbours": 2, "spins": "parallel", "J_meV": -3.2}, {"pair": "Cr–Cr", "distance_Å": 4.86, "neighbours": 2, "spins": "parallel", "J_meV": -8.0}, {"pair": "Cr–Cr", "distance_Å": 4.86, "neighbours": 4, "spins": "half opposed", "J_meV": 0.1}, {"pair": "Cr–Cr", "distance_Å": 5.35, "neighbours": 1, "spins": "parallel", "J_meV": 18.0}, {"pair": "Cr–Cr", "distance_Å": 5.35, "neighbours": 2, "spins": "parallel", "J_meV": 2.9}]}, "structure": {"cell": {"a": 2.795, "c": 19.771}, "sites": [["Cr", "6c", 0, 0, 0.2255], ["Rh", "3a", 0, 0, 0], ["C", "3b", 0, 0, 0.5]], "relaxed_in": "r²SCAN", "starting_structure": "a calculated one from the Alexandria database"}, "ground_state": {"method": "r²SCAN", "program": "dft", "energy_above_hull_meV_per_atom": 77, "magnetic_order": "antiferromagnetic"}, "notes_on_the_results": {"notes": ["In this calculation it is a metal.", "All of one atom's couplings add up to: Cr +119 meV. In such a sum each counts as positive where it favours this order. The model fades them out between 12 and 24 Å, and each sum is of the faded ones, though the chief couplings are given whole. Pairs that the crystal's symmetry relates have different couplings in this order, which no Heisenberg model on a rigid lattice would give. One cause may be that the order strains the cell, so that the pairs' lengths differ from those listed by up to 0.10 Å. The couplings are therefore averaged, and then add up to: Cr +101 meV. In the model, parallel spins lie 133 meV per spin above this order, with the structure held.", "In the model this order is stable against every small turn, so no spiral, canting or other order lies lower. That is for the averaged couplings. With those that were calculated, a small turn lowers this order's energy markedly, so a canted state or another order may lie lower.", "In a classical Monte Carlo (UppASD) it orders at 300 K, against 390 K in mean field. Couplings that oppose this order cancel 56% of those that favour it. The Monte Carlo's figure is sensitive to errors in that share.", "Magnons, by UppASD's linear spin-wave theory without anisotropy: their band is 149 meV wide, and long waves travel at 53 km/s in the fastest direction. The long waves' speed in the slowest direction couldn't be settled. The higher magnons would be broadened by the electrons' spin flips.", "Since the couplings that were calculated leave this order far from stable, neither its ordering temperatures nor its magnons count as values.", "The response is on a k-mesh of 1,080 points, with a smearing of 0.1 eV.", "A metal's distant couplings converge slowly. In our test on 142 metals of up to 16 atoms, by the force theorem, a k-mesh 1.5 times as fine, with the couplings faded out by 36 Å, changed the mean-field temperature by a median 1%. It changed those stiffnesses and magnon speeds that we would give as values by a median 3%, and one in ten by over 14%, and it reversed the order's stability against small turns in 9 of the metals.", "The remaining notes are on the crystal's structure and ground state.", "In its magnetic order, a distortion shifts atoms by up to 0.06 Å, which is averaged out in the structure that is given."]}, "run_times": {"this_property": ["r²SCAN single point (8 atoms, 160 k-points, spin-polarised, light settings): 8 s on 4 vCPUs (Intel Xeon).", "r²SCAN single point with exchange couplings (8 atoms, 1,080 k-points, spin-polarised): 20 min on 16 vCPUs (Intel Xeon).", "UppASD, classical Heisenberg Monte Carlo temperature scan with the model's ground state and spin waves (4 spins and 5,190 couplings per cell, supercells of some thousands of spins): 8.2 min on 4 vCPUs (AMD EPYC).", "Together these used 5.9 vCPU-hours."]}}